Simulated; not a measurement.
{"formula": "SrAg3F6", "space_group": "Cmmm", "property": "relaxed structure and formation energy", "method": {"name": "r²SCAN", "program": "dft", "known_error": "On oxides and halides in our tests, it missed measured formation enthalpies by 0.07 eV per atom and volumes by 1% on average. Its competing phases and elements may have used any of our builds. Put on one zero, their energies agreed within 0.13 meV per atom in nine of ten, but about one magnetic run in fifty ended in another state."}, "notes": ["A learned potential took the relaxation's first steps, and DFT finished it. No distortion of lower symmetry was looked for, except any that an order of spins or orbitals brings, so the crystal may be unstable against one.", "The hull is built from a list of measured and predicted phases of these elements, in the same method. Most of those were relaxed by a learned potential and then loosely by DFT, which in a few left the potential's cell as it was.", "In our tests the cohesive energies of 22 transition metals missed by 0.4 eV per atom on average, and a compound carries its elements' errors in proportion.", "A label such as Ag1 counts that element's sites, in the structure's order.", "The formation energy is relative to fcc Ag, fcc Sr (ferromagnetic in r²SCAN, unlike the real metal; the moments lower that metal by about 8 meV per Sr atom) and F₂ molecules.", "Our list of phases has no other structure of this formula, so none was compared.", "Its gap is called direct or indirect in the zone of the magnetic cell, which is twice as large as the crystal's primitive cell and folds its bands.", "r²SCAN can choose the wrong magnetic order, or give one to a crystal that really has none."], "caution": "Some of these results are doubtful; see the notes after them.", "structure": {"cell": {"a": 7.473, "b": 11.511, "c": 3.917}, "sites": [["Ag", "2a", 0, 0, 0], ["Ag", "4f", 0.25, 0.25, 0.5], ["Sr", "2b", 0.5, 0, 0], ["F", "4j", 0, 0.3724, 0.5], ["F", "8p", 0.2093, 0.1212, 0]], "relaxed_in": "r²SCAN", "before_relaxation": {"source": "a calculated one from the Alexandria database", "space_group": "Cmmm", "cell": {"a": 7.669, "b": 11.64, "c": 3.966}, "sites": [["Ag", "2a", 0, 0, 0], ["Ag", "4f", 0.25, 0.25, 0.5], ["Sr", "2b", 0.5, 0, 0], ["F", "4j", 0, 0.3709, 0.5], ["F", "8p", 0.2115, 0.1212, 0]]}}, "values": {"formation_energy_eV_per_atom": -2.086, "energy_above_hull_meV_per_atom": 57, "cohesive_energy_eV_per_atom": 3.65, "band_gap_eV": 0.39, "gap_is_direct": false, "least_direct_gap_eV": 0.4, "density_g_per_cm3": 5.18, "volume_Å3_per_atom": 16.85, "magnetic_order": "antiferromagnetic", "kind_of_order_is_decided_in_this_method": true, "net_moment_μB_per_formula_unit": 0.0, "dimensions_of_bonding": 3, "is_polar": false, "nearest_neighbours_Å": {"Ag–F": 2.1, "Sr–F": 2.45}, "neighbours": {"Ag1": "4 F at 2.10 Å [AgF₄ square, angles 83 to 97°]", "Ag2": "6 F (2 at 2.34 and 4 at 2.47 Å)", "Sr": "8 F (4 at 2.45 and 4 at 2.58 Å) [SrF₈ cube]", "F1": "2 Ag at 2.34 Å and 2 Sr at 2.45 Å", "F2": "3 Ag (1 at 2.10 and 2 at 2.47 Å) and 1 Sr at 2.58 Å"}, "shortest_distances_of_other_pairs_Å": {"Ag–Ag": 3.74, "Ag–Sr": 3.74, "Sr–Sr": 3.92}, "lowest_mixture_of_other_formulas": [{"formula": "SrAgF4", "space_group": "I4/mcm", "share_of_atoms": 0.6, "formation_energy_eV_per_atom": -2.799, "structure_is_by_analogy": true}, {"formula": "AgF", "space_group": "P6_3/mmc", "share_of_atoms": 0.4, "formation_energy_eV_per_atom": -1.159, "structure_is_from": "our own calculations"}], "energy_above_that_mixture_meV_per_atom": 57}, "notes_on_the_results": {"notes": ["In a separate calculation of its elastic constants at 0 K, a strain lowered the structure's energy, so it came out mechanically unstable. These values are for it undistorted.", "Through its 4 F, Ag1 shares edges with 2 Sr, and corners with 8 Ag (Ag–F–Ag 119°). Through its 6 F, Ag2 shares edges with 2 Ag and 4 Sr, and corners with 6 Ag (Ag–F–Ag 106 to 119°). Through its 8 F, Sr shares edges with 10 Ag and 2 Sr.", "The AgF in the mixture lies 20 meV per atom below a measured form, which is in space group Fm-3m (COD 9008598).", "The relaxed crystal is itself among the listed phases, one from Alexandria.", "Without a U, the gap in r²SCAN of a compound with moments on an open d shell can be several times too narrow."]}, "run_times": {"relaxation_and_ground_state": ["The learned potential PET-MAD, first guess at the structure, which DFT may not use (10 atoms): 17 s on 4 vCPUs (AMD EPYC).", "r²SCAN single point, 4 runs (spin-polarised): from 11 s (10 atoms, 54 k-points) to 34 s (20 atoms, 128 k-points) on 4 vCPUs, summing to 71 s.", "r²SCAN relaxation (10 atoms, 250 k-points, spin-polarised, 7 steps): 21 s on 4 vCPUs (AMD EPYC 9R05).", "r²SCAN single point, 7 runs (light settings): from 7 s (10 atoms, 120 k-points) to 18 s (20 atoms, 60 k-points, spin-polarised) on 4 vCPUs, summing to 94 s.", "r²SCAN single point, 2 runs (20 atoms, 64 k-points, spin-polarised, light settings): 11 s each on 16 vCPUs (AMD EPYC).", "r²SCAN single point with band energies, 2 runs (20 atoms, 128 k-points, spin-polarised): 72 s (bands at 92 k-points) and 1.8 min (bands at 27 k-points) on 4 vCPUs.", "Together these used 31 vCPU-minutes."]}}